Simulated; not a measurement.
{"formula": "Rb3AsS4", "space_group": "I-43m", "property": "spin–orbit splittings at the band edges", "method": {"name": "r²SCAN with spin–orbit coupling", "program": "dft", "known_error": "In our tests on 11 semiconductors with no atom heavier than tellurium, r²SCAN's split-off energies were typically 5% under the measured ones (in Carrier and Wei, arXiv:cond-mat/0403409), while its gaps are usually too narrow, and its spin splittings have had only one test against measurement (Sakano et al., arXiv:1205.3005)."}, "notes": ["The bands, and so the gap, were made self-consistent with spin–orbit coupling, with no atom moved.", "The remaining notes are on the crystal's structure and ground state.", "The gap in r²SCAN+rVV10 is typically 20 to 30% too narrow, by our tests."], "caution": "The crystal's structure or ground state is in some doubt; see the notes after the results.", "structure": {"cell": {"a": 7.886}, "sites": [["Rb", "6b", 0, 0.5, 0.5], ["As", "2a", 0, 0, 0], ["S", "8c", 0.1604, 0.1604, 0.1604]], "relaxed_in": "r²SCAN+rVV10", "starting_structure": "a calculated one, made by putting other elements into a structure from the Materials Project or the Crystallography Open Database and relaxing it with the learned potential PET-OMat"}, "values": {"r²SCAN_gap_without_the_coupling_eV": 2.53, "r²SCAN_gap_with_the_coupling_eV": 2.51, "valence_top_at": "H", "conduction_bottom_at": "H", "valence_split_off_energy_eV": 0.038, "valence_spin_splitting_meV": 0, "conduction_spin_splitting_meV": 0, "conduction_spin_splitting_coefficient_α_eV_Å": "under 0.05"}, "ground_state": {"method": "r²SCAN+rVV10", "program": "dft", "energy_above_hull_meV_per_atom": 51, "magnetic_order": "none"}, "notes_on_the_results": {"notes": ["Without the coupling, the valence edge at H is a threefold level. With it, the edge there is fourfold, counting spins, and a twofold level lies 38 meV lower, which is the split-off energy.", "Without the coupling, the conduction edge isn't a threefold level that lies clear of the other bands, so it gets no split-off energy.", "Spins at the valence edge: the band's two branches lie within 1 meV of each other. At H the level is fourfold, or nearly, so no one linear coefficient describes it.", "Spins at the conduction edge: the band's two branches lie within 1 meV of each other. Near H they have no splitting that is linear in k, or one with a coefficient under 0.05 eV Å.", "The remaining notes are on the crystal's structure and ground state.", "The crystal lies 51 meV per atom above another structure of this formula, one from Alexandria in space group Pnma."]}, "run_times": {"this_property": ["r²SCAN single point, 2 runs (8 atoms): 3 s (32 k-points) and 9 s (6×6×6 k-mesh) on 4 vCPUs.", "r²SCAN single point with band energies, 2 runs (8 atoms, 32 k-points): 6 s (bands at 2 k-points) and 15 s (bands at 19 k-points) on 4 vCPUs (Intel Xeon).", "r²SCAN+SOC single point with band energies (8 atoms, 32 k-points, with a search for the band edges over many further k-points): 20 s on 16 vCPUs (Intel Xeon).", "Together these used 7.5 vCPU-minutes."]}}